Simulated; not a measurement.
{"formula": "Sc2IrSn", "space_group": "P4/mmm", "property": "Mössbauer parameters", "of": {"nucleus": "119Sn"}, "method": {"name": "r²SCAN", "program": "dft", "known_error": "In our tests its isomer shifts missed 27 measured ones by 0.12 mm/s on average, and its splittings were typically a quarter off, and too large for tin(II)."}, "notes": ["The parameters are for atoms at rest. Velocities are for the γ ray of 23.87 keV. The splitting has the sign of eQVzz, for the excited level's tabulated quadrupole moment Q of −132 mb (Stone, IAEA, INDC(NDS)-0833, 2021).", "The isomer shift is against CaSnO₃ or SnO₂, from the density at the nucleus by a straight line that is fitted to the measured shifts of 27 sites. How well it ranks similar crystals hasn't been tested.", "Spin–orbit coupling is left out, which can move the gradients at and beside Ir and Sn. In our tests it moved some heavy elements' by next to nothing, and Bi's in Bi₂Se₃ by over half."], "structure": {"cell": {"a": 3.137, "c": 7.997}, "sites": [["Sc", "2g", 0, 0, 0.2103], ["Ir", "1c", 0.5, 0.5, 0], ["Sn", "1d", 0.5, 0.5, 0.5]], "relaxed_in": "r²SCAN", "starting_structure": "a calculated one from the Alexandria database"}, "values": {"sites": {"Sn": {"isomer_shift_mm_per_s": 1.99, "quadrupole_splitting_mm_per_s": 1.37, "Vzz_1e21_V_per_m2": -16.5, "asymmetry": 0, "Vzz_axis": "along c"}}}, "ground_state": {"method": "r²SCAN", "program": "dft", "energy_above_hull_meV_per_atom": 72, "magnetic_order": "none"}, "notes_on_the_results": {"notes": ["By Löwdin's projections, Sn's valence shell holds 1.45 s and 3.11 p electrons, of which the p orbital along the axis of Vzz holds 1.24 electrons, and the two across it 0.93 each on average. These counts move charge from anions to cations, so they compare only between sites with like neighbours, and to about 0.03 electron. In our tests such counts followed large changes of a gradient, but not always those of about 10%. In a few test crystals an s electron was worth about +3.6 mm/s of shift, and a p electron −0.4."]}, "run_times": {"this_property": ["r²SCAN single point with electric field gradients (4 atoms, 12,500 k-points): 14 s on 16 vCPUs (AMD EPYC).", "r²SCAN single point with electric field gradients (4 atoms, 4,732 k-points): 22 s on 4 vCPUs (AMD EPYC).", "r²SCAN single point (4 atoms, 2,700 k-points): 23 s on 4 vCPUs (AMD EPYC).", "Together these used 6.7 vCPU-minutes."]}}